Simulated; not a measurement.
{"formula": "BaGeSiS4", "space_group": "P2_1/m", "property": "point defect", "of": {"defect": "Pm on Ge's site"}, "method": {"name": "HSE06 supercell at one k-point, with the atoms held where r²SCAN+rVV10 left them after a search in PBEsol, and corrected for its size, with the 4f electrons of Pm held in the core, as many as Pm³⁺ has", "program": "VASP 6.6.1, with our DFT code for the band gap and the permittivities, and pydefect 0.10.1 for the correction", "known_error": "This sort of defect wasn't checked systematically, but donors' levels deeper than 0.1 eV were 0.3 eV from measured ones on average, and anion vacancies' 0.5 eV; any level at which the 4f shell of Pm gains or loses an electron is missing, and so is any charge that needs one."}, "notes": ["Charges from +1 to −1 were calculated, in a supercell of 56 atoms whose images lie 11.0 Å apart. There, at one k-point, VASP relaxed ten defect structures with PBEsol, and then, with r²SCAN+rVV10, the best at each charge that the defect held. A relaxation stops, often at its first step in the second functional, once it is predicted to gain under 4 meV more in the first or 8 meV in the second, and that gain is counted. One that runs out of steps may have up to 50 meV left. The size correction (after Kumagai and Oba) uses a static permittivity of 7.6 to 13.4 by axis.", "The 4f electrons of Pm are held in the core, so any band edge, level or trapping that they would bring is left out.", "Only the nearest neighbours are listed, so longer bonds may be left out.", "The remaining notes are on the crystal's structure and ground state.", "The gap in r²SCAN+rVV10 is typically 20 to 30% too narrow, by our tests."], "caution": "Some of these results are doubtful; see the notes after them.", "values": {"host_band_gap_eV": 3.4, "stable_charges": [1, 0, -1], "transition_levels": [{"charges": "+1/0", "above_valence_band_eV": 2.8, "below_conduction_band_eV": 0.6}, {"charges": "0/-1", "above_valence_band_eV": 3.04, "below_conduction_band_eV": 0.36}]}, "structure": {"cell": {"a": 7.4, "b": 6.544, "c": 7.726, "beta": 108.05}, "sites": [["Ba", "2e", 0.0119, 0.25, 0.2468], ["Ge", "2e", 0.4877, 0.25, 0.2361], ["Si", "2e", 0.3089, 0.25, 0.7722], ["S", "2e", 0.0718, 0.25, 0.8645], ["S", "2e", 0.585, 0.25, 0.9694], ["S", "4f", 0.2857, 0.5049, 0.5933]], "relaxed_in": "r²SCAN+rVV10", "starting_structure": "a calculated one from the Alexandria database"}, "ground_state": {"method": "r²SCAN+rVV10", "program": "our DFT code", "energy_above_hull_meV_per_atom": 30, "magnetic_order": "none"}, "notes_on_the_results": {"notes": ["VASP then ran HSE06 on four of the defect's structures and on the perfect cell, with the atoms held. Those are the states that were stable in r²SCAN or might become so, and the hybrid hasn't tested any other charge. The valence-band top is the perfect cell's highest level, moved by r²SCAN's step from its k-point to the true top, and the gap of 3.4 eV is HSE06's by our DFT code.", "As the Fermi level rises through the gap, the defect's charge goes from +1 to 0, then −1. (+1/0) lies 2.80 eV above the valence-band top and 0.60 eV below the conduction-band bottom. (0/−1) lies 3.04 eV above the valence-band top and 0.36 eV below the conduction-band bottom.", "Counting from the valence-band top, the study from r²SCAN+rVV10's energies, in the same gap, has (+1/0) at 2.66 eV; (0/−1) unsettled at 3.11 eV.", "At a charge of +1, it has 6 S at 2.73 to 3.28 Å and 1 Si at 3.31 Å, where Ge had 3 S at 2.39 Å and 1 Si at 3.41 Å. At a charge of 0, with one unpaired electron and 76% of the atoms' spin on one Pm, it has 6 S at 2.77 to 3.19 Å and 1 Si at 3.22 Å, where Ge had 3 S at 2.39 Å and 1 Si at 3.41 Å, and lies 0.3 Å off the site. At a charge of −1, it has 1 Si at 2.72 Å and 6 S at 2.82 to 3.07 Å, where Ge had 3 S at 2.39 Å, and lies 0.6 Å off the site, and one S atom has moved 1.0 Å away from the defect's site.", "The study in r²SCAN traps an electron 0.74 eV from the conduction-band bottom, at a charge of 0. Methods can differ by half an eV or more on such a carrier, even on one structure.", "In the study in r²SCAN, the last electron at a charge of −1 is bound hardly more deeply, if at all, than one that traps itself in the perfect crystal, which gains 0.25 eV with its self-interaction avoided. So it may belong or pass to the host, and that charge may not be stable. HSE06 often makes so wide a gap too narrow, by a few tenths of an eV or, in the widest, by over 2 eV, so levels may lie further from one edge or both than is given, and one just inside the true gap may be missed."]}, "run_times": {"this_property": ["Our DFT code, r²SCAN single point (14 atoms, 24 k-points): 8 s on 4 vCPUs (Intel Xeon).", "Our DFT code, r²SCAN single point (14 atoms, 120 k-points): 7 s on 16 vCPUs (Intel Xeon).", "Our DFT code, r²SCAN single point with band energies, 2 runs (14 atoms, 24 k-points): 7 s (bands at 40 k-points) and 20 s (bands at 85 k-points) on 16 vCPUs (Intel Xeon).", "Our DFT code, r²SCAN single point with band energies, 3 runs (14 atoms): from 15 s (24 k-points, bands at 20 k-points) to 22 s (24 k-points, bands at 36 k-points) on 4 vCPUs (Intel Xeon), summing to 54 s.", "Our DFT code, HSE06 single point with band energies (14 atoms, 24 k-points, bands at 4 k-points): 6.1 min on 16 vCPUs (Intel Xeon).", "Our DFT code, r²SCAN DFPT Γ-point phonons, permittivity and Born charges with their ground state (14 atoms, 40 k-points, 144-point k-mesh for the field's response in a reduced basis): 6.1 min on 16 vCPUs (Intel Xeon).", "pydefect, finite-size charge corrections, 15 runs: 2 to 4 s each on 4 vCPUs (Intel Xeon), summing to 38 s.", "Its runs, timed or not, include those on the perfect crystal, and the semilocal search for the defect's structures."]}}